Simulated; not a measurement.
{"material": "amorphous Si₃₄Se₃₇Te₂₉", "nominal_atomic_percent": {"Se": 37.0, "Si": 34.0, "Te": 29.0}, "how_its_cells_were_made": "A learned potential (a NEP) cooled 6 melts of about 100 atoms (starting temperature 1200 K) at 0.7 K/ps, under 0.3 GPa, and another, PET-MAD, annealed them. VASP, in r²SCAN+rVV10 without spin, then relaxed each glass's atoms and volume at 0 K. The melts were cooled under a load, which was chosen to bring six trial glasses near their measured densities. So fast a quench leaves more disorder than a real glass has, and the composition may really crystallise or unmix.", "cell": "Number 6 of 6. One cell's values scatter about the glass's.", "atoms_in_the_cell": {"Se": 37, "Si": 34, "Te": 29}, "structure": {"method": "A learned potential's quench, last relaxed in r²SCAN+rVV10 by our DFT code.", "cubic_cell_side_angstrom": 15.063, "positions_angstrom": {"Se": [[13.54, 8.85, 10.99], [6.6, 3.96, 11.01], [4.08, 1.88, 7.47], [3.28, 10.93, 7.52], [1.65, 14.72, 12.58], [15.03, 11.59, 8.42], [7.32, 5.38, 6.1], [9.78, 9.86, 10.79], [5.19, 14.14, 12.06], [10.42, 1.09, 12.73], [2.57, 14.27, 9.3], [0.85, 10.98, 4.61], [9.98, 3.84, 0.5], [14.82, 5.3, 12.58], [6.65, 8.59, 7.87], [7.38, 5.52, 2.55], [0.08, 14.27, 1.11], [1.35, 5.4, 0.52], [13.33, 2.61, 14.51], [2.77, 0.03, 3.72], [11.2, 0.28, 1.28], [0.32, 8.67, 14.37], [10.68, 6.47, 4.59], [4.48, 6.56, 12.28], [8.6, 11.68, 6.21], [11.38, 4.6, 12.27], [9.8, 3.16, 4.14], [12.67, 6.28, 0.42], [5.01, 13.83, 6.24], [10.65, 12.86, 8.95], [6.8, 11.86, 9.4], [2.77, 1.41, 0.54], [7.82, 1.35, 6.94], [3.23, 12.61, 14.89], [0.65, 8.24, 6.79], [8.73, 13.25, 11.97], [8.95, 14.62, 4.18]], "Si": [[11.7, 12.0, 14.79], [3.24, 13.08, 12.65], [7.19, 7.8, 2.35], [14.74, 6.51, 14.49], [8.3, 7.17, 7.15], [8.97, 11.88, 10.15], [1.91, 14.49, 14.84], [5.71, 0.96, 6.17], [5.78, 5.96, 10.29], [9.76, 10.7, 2.55], [6.63, 12.45, 11.61], [9.14, 14.53, 1.91], [1.12, 6.13, 2.68], [10.77, 11.74, 6.94], [1.29, 0.85, 2.21], [0.83, 8.69, 4.55], [13.66, 9.65, 13.19], [7.86, 8.98, 11.72], [9.84, 8.28, 5.75], [8.78, 5.2, 4.37], [2.4, 4.73, 9.61], [9.98, 1.62, 14.94], [11.9, 4.39, 14.49], [4.8, 4.18, 12.41], [1.15, 10.46, 6.81], [6.17, 6.45, 14.01], [8.81, 10.06, 4.6], [7.25, 7.69, 9.88], [2.11, 12.05, 9.13], [12.21, 2.49, 12.5], [13.8, 3.37, 8.91], [3.18, 14.85, 7.17], [14.47, 6.78, 10.88], [8.18, 1.64, 4.69]], "Te": [[2.74, 3.08, 11.55], [8.35, 12.26, 1.17], [1.55, 4.13, 4.12], [11.75, 9.38, 7.0], [2.92, 7.65, 3.59], [9.43, 8.43, 1.45], [5.65, 4.07, 14.76], [11.39, 9.47, 14.11], [7.64, 0.91, 0.48], [1.13, 14.77, 5.72], [14.0, 1.79, 10.87], [2.58, 11.01, 11.38], [14.0, 12.09, 13.37], [12.13, 11.39, 2.55], [6.29, 10.41, 13.07], [9.29, 6.34, 9.32], [5.85, 2.02, 3.87], [6.41, 9.32, 4.2], [13.41, 14.76, 7.77], [14.14, 7.55, 3.18], [8.48, 6.9, 13.11], [12.45, 13.21, 5.65], [1.71, 7.12, 10.03], [4.38, 5.55, 8.25], [12.41, 2.25, 7.12], [14.68, 2.5, 3.05], [12.94, 5.72, 9.12], [1.06, 3.38, 7.95], [5.26, 8.0, 0.69]]}}, "density": {"method": "The volume that VASP's r²SCAN+rVV10 gave after the learned potential's quench.", "known_error": "It was about 4% under the measured density in 32 chalcogenide glasses and films.", "g_per_cm3": 3.68}, "thermal_conductivity": {"method": "Calculated by the harmonic theory of Allen and Feldman, in r²SCAN+rVV10 without spin, by our plane-wave PAW DFT code. That relaxed the cell's atoms again at its volume, to 0.003 eV/Å, and found its force constants by perturbation theory, at 300 eV and Γ. They were interpolated to 4×4×4 wavevectors, with the long-ranged forces of the Born charges. A mode's diffusivity sums its couplings to the others by the heat flux, and we gave that sum's delta function a Gaussian's standard deviation of 0.43 meV, which is four spacings of the lower half of the modes. The modes have Bose–Einstein statistics, and the structure is frozen at every temperature. Anharmonicity, the long free paths of sound waves, any electrons' heat and a film's interfaces are left out.", "known_error": "It usually reads low, and it failed its check on changes. For about 35 chalcogenide glasses and films at room temperature, it gave a median of about 0.75 of the measured value, and 0.6 to 1.15 for eight in ten. Most bulk selenides read about 0.7, as did Ge₂Sb₂Te₅, the best-measured film, while one laboratory's films and two Te-rich glasses mostly read high. It followed the changes among bulk Ge–Ga–Se glasses, but among like tellurides it did worse than assuming none. Other temperatures are unchecked, and many such glasses soften or crystallise below 600 K.", "at_300_k_w_per_m_k": 0.133, "along_x_y_and_z_at_300_k_w_per_m_k": [0.101, 0.134, 0.163], "by_temperature_w_per_m_k": {"100 K": 0.113, "150 K": 0.122, "200 K": 0.127, "250 K": 0.131, "300 K": 0.133, "400 K": 0.135, "500 K": 0.136, "600 K": 0.137}}, "dielectric_response": {"method": "Perturbation theory in r²SCAN+rVV10 by our DFT code, on one shifted k-point, with the ions' part from the harmonic modes at Γ. One soft mode can dominate that part in a cell.", "known_error": "These weren't checked against measurements, and defect levels in a quenched cell's gap can inflate them. In 99 chalcogenide cells the electronic constant was a median 6% above that of a method in VASP, and the static one 9%.", "electronic_dielectric_constant": 5.86, "static_dielectric_constant": 8.6, "mean_born_charges_e": {"Se": -1.25, "Si": 2.03, "Te": -0.78}}, "run_times": ["r²SCAN+rVV10 relaxation, perturbation theory with a field and Allen–Feldman sums in our DFT code (100 atoms): 1,043 s on 16 vCPUs (AMD EPYC)."]}